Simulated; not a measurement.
{"formula": "MgSb2O6", "space_group": "P4_2/mnm", "property": "lattice thermal conductivity", "of": {"temperature_K": 300}, "method": {"name": "the phonons' Boltzmann equation with three-phonon, four-phonon and isotope scattering, and wave-like tunnelling between branches, on forces from r²SCAN", "program": "The DFT code, phono3py 4.13 and FourPhonon 1.3, with our own scripts for the force constants", "known_error": "In our test of r²SCAN near 300 K on 44 crystals that are bonded in three dimensions, it lay typically 13% above single crystals' measured values and 50% above polycrystals', and one in ten was off by a factor of 2."}, "notes": ["The crystal is taken as perfectly ordered, and any mixing of its elements on one kind of site, as in a solid solution, would usually lower the conductivity, and greatly if their masses differ widely.", "The conductivity is a mean over directions, for the perfect lattice as it is at 0 K, whether or not that survives to this temperature.", "The force constants were fitted to the forces in 66 randomly displaced supercells, with Born charges found by perturbation theory with r²SCAN.", "The strongest bonds set the cubic forces' share, which says little of a loosely held atom.", "The carriers' medians are weighted by the heat that each mode carries, and that of the free path needn't be the product of the other two. These medians follow whichever modes still carry the heat, so more scattering can raise them.", "Branches are counted from the lowest at each wavevector.", "The phonons' mesh has 405 wavevectors, and a listed mode's share of the heat is that of all its equivalent wavevectors together. The modes nearest Γ also stand for the longer waves that the mesh misses, so their shares, and those of the lowest frequencies, depend on the mesh.", "Tunnelling between branches is in the conductivity, and is left out of the shares of the heat and of the medians.", "The grains' walls are taken to scatter every phonon.", "An element's sites are numbered in the order in which the structure lists them.", "Wavevectors q are in the reciprocal axes of the conventional cell.", "The values leave out spin–orbit coupling.", "The remaining notes are on the crystal's structure and ground state.", "The gap in r²SCAN is typically 20 to 30% too narrow, by our tests."], "values": {"conductivity_W_per_m_K": 29, "conductivity_by_axis_W_per_m_K": {"a": 28, "b": 28, "c": 33}, "isotopically_pure_conductivity_W_per_m_K": 30, "conductivity_in_100_nm_grains_W_per_m_K": 14, "frequency_below_which_heat_is_carried_in_100_nm_grains_cm-1": {"50%": 119, "90%": 286}, "percent_of_heat_by_the_lowest_three_branches_in_100_nm_grains": 56, "lattice_thermal_diffusivity_mm2_per_s": 11, "isochoric_heat_capacity_MJ_per_m3_K": 2.63, "heat_carriers": {"median_free_path_nm": 110, "median_speed_km_per_s": 4.0, "median_lifetime_ps": 25, "percent_of_heat_capacity_that_carries_half_the_heat": 1.1}, "frequency_below_which_heat_is_carried_cm-1": {"50%": 86, "90%": 194}, "percent_of_heat_by_frequency_cm-1": {"0 to 50": 19, "50 to 100": 39, "100 to 150": 25, "150 to 200": 7, "200 to 250": 3, "250 to 300": 2, "over 300": 4}, "percent_of_heat_by_branch": {"1": 32, "2": 20, "3": 22, "4": 5, "5": 7, "6": 1, "7 to 54": 14}, "modes_that_carry_the_most_heat": [{"branch": 3, "at": "q = (0, 0, 1/5)", "equivalent_wavevectors": 2, "frequency_cm-1": 59, "speed_km_per_s": 8.0, "lifetime_ps": 130, "percent_of_heat": 5.0}, {"branch": 3, "at": "q = (1/9, 0, 1/5)", "equivalent_wavevectors": 8, "frequency_cm-1": 78, "speed_km_per_s": 7.2, "lifetime_ps": 39, "percent_of_heat": 4.5}, {"branch": 1, "at": "q = (1/9, 0, 0)", "equivalent_wavevectors": 4, "frequency_cm-1": 33, "speed_km_per_s": 4.1, "lifetime_ps": 180, "percent_of_heat": 4.1}, {"branch": 3, "at": "q = (1/9, 0, 0)", "equivalent_wavevectors": 4, "frequency_cm-1": 51, "speed_km_per_s": 6.4, "lifetime_ps": 64, "percent_of_heat": 3.5}, {"branch": 1, "at": "q = (1/9, 0, 1/5)", "equivalent_wavevectors": 8, "frequency_cm-1": 44, "speed_km_per_s": 4.0, "lifetime_ps": 96, "percent_of_heat": 3.4}, {"branch": 1, "at": "q = (1/9, 1/9, 1/5)", "equivalent_wavevectors": 8, "frequency_cm-1": 44, "speed_km_per_s": 3.5, "lifetime_ps": 97, "percent_of_heat": 2.4}, {"branch": 1, "at": "q = (0, 0, 1/5)", "equivalent_wavevectors": 2, "frequency_cm-1": 31, "speed_km_per_s": 4.2, "lifetime_ps": 220, "percent_of_heat": 2.3}, {"branch": 2, "at": "q = (0, 0, 1/5)", "equivalent_wavevectors": 2, "frequency_cm-1": 31, "speed_km_per_s": 4.2, "lifetime_ps": 220, "percent_of_heat": 2.3}], "heat_capacity_weighted_anharmonic_linewidth_percent_of_frequency": 0.71, "cubic_forces_at_classical_thermal_displacements_percent_of_harmonic": 13, "four_phonon_percent_of_heat_carrying_phonons_scattering": 3, "tunnelling_percent_of_conductivity": 1}, "structure": {"cell": {"a": 4.668, "c": 9.264}, "sites": [["Mg", "2a", 0, 0, 0], ["Sb", "4e", 0, 0, 0.3323], ["O", "4f", 0.3101, 0.3101, 0], ["O", "8j", 0.3016, 0.3016, 0.328]], "relaxed_in": "r²SCAN", "starting_structure": "a measured one from the Crystallography Open Database"}, "ground_state": {"method": "r²SCAN", "program": "dft", "energy_above_hull_meV_per_atom": 0, "magnetic_order": "none"}, "notes_on_the_results": {"notes": ["The conductivity would be 3% higher without four-phonon scattering, and unchanged in the relaxation-time approximation.", "Our own correction for the longest sound waves, which phono3py's mesh samples poorly, gives 14% of the conductivity.", "By the fitted force constants, the lowest optical mode at Γ is 114 cm⁻¹, moving the atoms mostly perpendicular to c, with 89% of its kinetic energy on Sb and 11% on O; and the lowest mode of the waves that double the cell, at Z, is 72 cm⁻¹, moving the atoms mostly perpendicular to c, with 72% of its kinetic energy on Sb and 22% on O (16% on O2).", "A separate calculation of its harmonic spectrum, by frozen waves, found no imaginary mode at its own wavevectors."]}, "run_times": {"this_property": ["Drawing of randomly displaced supercells: 2 s on 4 vCPUs (AMD EPYC).", "r²SCAN single point, 20 runs: from 21 s (54 atoms, 6 k-points) to 37 s (54 atoms, 2×2×2 k-mesh) on 4 vCPUs (AMD EPYC), summing to 10 min.", "r²SCAN single point, 50 runs: from 9 s (72 atoms, 6 k-points) to 30 s (90 atoms, 8 k-points) on 16 vCPUs (AMD EPYC), summing to 13 min.", "r²SCAN DFPT permittivity and Born charges with their ground state (18 atoms, 64 k-points, further k-points of its own for the field's response): 65 s on 4 vCPUs (Intel Xeon 6975P-C).", "phono3py and FourPhonon, phonon Boltzmann transport with three-phonon scattering and randomly sampled four-phonon processes, after a fit of force constants to given forces (18 atoms, 405 three-phonon q-points): 2.4 min on 16 vCPUs (AMD EPYC).", "Together these used 4.9 vCPU-hours."]}}